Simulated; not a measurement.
{"formula": "Ta5Ge3", "space_group": "I4/mcm", "property": "lattice thermal conductivity", "of": {"temperature_K": 600}, "method": {"name": "the phonons' Boltzmann equation with three-phonon, four-phonon and isotope scattering but none by electrons, and wave-like tunnelling between branches, on forces from r²SCAN", "program": "The DFT code, phono3py 4.13 and FourPhonon 1.3, with our own scripts for the force constants", "known_error": "In our test on six metals, against the lattice's part in published calculations that have the electrons' scattering, three came within 15% and three were about 2 to 4 times too high, and four carbides and nitrides that we checked for their high values were 4 to 9 times too high."}, "notes": ["The conductivity is a mean over directions, for the perfect lattice as it is at 0 K, whether or not that survives to this temperature.", "The force constants were fitted to the forces in 68 randomly displaced supercells, without the long-range forces of Born charges, which need a gap.", "In r²SCAN the crystal has no gap, or one of under 0.1 eV. Heat that electrons carry, which is most of a good metal's, is left out, and so is their scattering of phonons. In our test, InAs, InSb and black phosphorus, whose calculated gaps are under 0.1 eV, came within 13% of their measured conductivities. Cu, TiC and θ-TaN came within 15% of the lattice's part in published calculations that have that scattering, but W was 4 times as high. Al was about 2 to 3.5 times as high as published even without it. TiN, HfN, TaC and NbC, which were checked for their high values, were 4 to 9 times as high as published lattice parts.", "The strongest bonds set the cubic forces' share, which says little of a loosely held atom.", "The carriers' medians are weighted by the heat that each mode carries, and that of the free path needn't be the product of the other two. These medians follow whichever modes still carry the heat, so more scattering can raise them.", "Branches are counted from the lowest at each wavevector.", "The phonons' mesh has 450 wavevectors, and a listed mode's share of the heat is that of all its equivalent wavevectors together. The modes nearest Γ also stand for the longer waves that the mesh misses, so their shares, and those of the lowest frequencies, depend on the mesh.", "Tunnelling between branches is in the conductivity, and is left out of the shares of the heat and of the medians. Tunnelling isn't calculated again for any figure in grains, with one isotope or without four-phonon scattering.", "The grains' walls are taken to scatter every phonon.", "The heat capacity and the diffusivity too are the vibrations' alone.", "The supercells' electrons are smeared by 0.2 eV, which weakens any anomaly that comes from the Fermi surface.", "Wavevectors q are in the reciprocal axes of the conventional cell.", "The values leave out spin–orbit coupling."], "caution": "Some of these results are doubtful; see the notes after them.", "structure": {"cell": {"a": 10.106, "c": 5.16}, "sites": [["Ta", "4b", 0, 0.5, 0.25], ["Ta", "16k", 0.0745, 0.2231, 0], ["Ge", "4a", 0, 0, 0.25], ["Ge", "8h", 0.1667, 0.6667, 0]], "relaxed_in": "r²SCAN", "starting_structure": "a calculated one from the Materials Project"}, "values": {"conductivity_W_per_m_K": 3.5, "conductivity_by_axis_W_per_m_K": {"a": 3.6, "b": 3.6, "c": 3.4}, "isotopically_pure_conductivity_W_per_m_K": 3.6, "conductivity_in_100_nm_grains_W_per_m_K": 2.7, "lattice_thermal_diffusivity_mm2_per_s": 1.4, "isochoric_heat_capacity_MJ_per_m3_K": 2.48, "heat_carriers": {"median_free_path_nm": 17, "median_speed_km_per_s": 2.6, "median_lifetime_ps": 7.0, "percent_of_heat_capacity_that_carries_half_the_heat": 1.2}, "frequency_below_which_heat_is_carried_cm-1": {"50%": 67, "90%": 186}, "percent_of_heat_by_frequency_cm-1": {"0 to 25": 5, "25 to 50": 31, "50 to 75": 22, "75 to 100": 14, "100 to 125": 11, "125 to 150": 4, "150 to 175": 2, "175 to 200": 4, "200 to 225": 6, "over 225": 2}, "percent_of_heat_by_branch": {"1": 14, "2": 19, "3": 22, "4": 5, "5": 6, "6": 1, "7 to 48": 33}, "modes_that_carry_the_most_heat": [{"branch": 3, "at": "q = (1/5, 0, 0)", "equivalent_wavevectors": 4, "frequency_cm-1": 35, "speed_km_per_s": 5.2, "lifetime_ps": 39, "percent_of_heat": 7.9}, {"branch": 3, "at": "q = (1/5, 0, 1/9)", "equivalent_wavevectors": 8, "frequency_cm-1": 46, "speed_km_per_s": 4.5, "lifetime_ps": 11, "percent_of_heat": 3.1}, {"branch": 5, "at": "q = (2/5, 1/5, 1/9)", "equivalent_wavevectors": 16, "frequency_cm-1": 79, "speed_km_per_s": 4.2, "lifetime_ps": 8.6, "percent_of_heat": 3.0}, {"branch": 4, "at": "q = (2/5, 1/5, 0)", "equivalent_wavevectors": 8, "frequency_cm-1": 74, "speed_km_per_s": 4.5, "lifetime_ps": 13, "percent_of_heat": 2.7}, {"branch": 3, "at": "q = (1/5, 1/5, 0)", "equivalent_wavevectors": 4, "frequency_cm-1": 48, "speed_km_per_s": 5.0, "lifetime_ps": 16, "percent_of_heat": 2.6}, {"branch": 3, "at": "q = (1/5, 1/5, 1/9)", "equivalent_wavevectors": 8, "frequency_cm-1": 56, "speed_km_per_s": 4.5, "lifetime_ps": 10, "percent_of_heat": 2.5}, {"branch": 2, "at": "q = (1/5, 0, 0)", "equivalent_wavevectors": 4, "frequency_cm-1": 20, "speed_km_per_s": 2.9, "lifetime_ps": 38, "percent_of_heat": 2.5}, {"branch": 2, "at": "q = (1/5, 0, 1/9)", "equivalent_wavevectors": 8, "frequency_cm-1": 29, "speed_km_per_s": 2.8, "lifetime_ps": 18, "percent_of_heat": 2.0}], "heat_capacity_weighted_anharmonic_linewidth_percent_of_frequency": 1.6, "cubic_forces_at_classical_thermal_displacements_percent_of_harmonic": 17, "four_phonon_percent_of_heat_carrying_phonons_scattering": 11, "tunnelling_percent_of_conductivity": 8}, "ground_state": {"method": "r²SCAN", "program": "dft", "energy_above_hull_meV_per_atom": 21, "magnetic_order": "none"}, "notes_on_the_results": {"notes": ["Its phonons live so long that scattering by electrons, which is left out, may well dominate. So the conductivity may be several times too high, and fall too fast with temperature.", "The conductivity would be 13% higher without four-phonon scattering, and 1% higher in the relaxation-time approximation.", "Our own correction for the longest sound waves, which phono3py's mesh samples poorly, gives 11% of the conductivity.", "A separate calculation of its harmonic spectrum, by frozen waves, found no imaginary mode at its own wavevectors.", "The remaining notes are on the crystal's structure and ground state.", "The crystal lies 21 meV per atom above another structure of this formula, one from our own calculations in space group I4/mcm too but with its atoms arranged differently.", "Spin–orbit coupling takes the ground state's density of states at the Fermi level from 0.41 to 0.32 per eV per atom."]}, "run_times": {"this_property": ["Drawing of randomly displaced supercells: 1 s on 4 vCPUs (AMD EPYC).", "r²SCAN single point, 72 runs: from 33 s (48 atoms, 3×3×3 k-mesh) to 2.4 min (80 atoms, 36 k-points) on 16 vCPUs (AMD EPYC), summing to 89 min.", "phono3py and FourPhonon, phonon Boltzmann transport with three-phonon scattering and randomly sampled four-phonon processes, after a fit of force constants to given forces (16 atoms, 450 three-phonon q-points): 3.0 min on 16 vCPUs (AMD EPYC).", "Together these used 25 vCPU-hours."]}}